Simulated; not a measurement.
{"formula": "Co6Ge5", "space_group": "C2/m", "property": "Bader charges", "method": {"name": "r²SCAN, with Bader's analysis of the density", "program": "our DFT code", "known_error": "In our tests on over 100 crystals, our DFT code's and VASP's mean charges of an element differed by 0.01 e in the median, and by about 0.3 e at most, in perchlorates, where our DFT code's match a calculation with all the electrons."}, "notes": ["Sites are numbered by element in the order of the structure's list, and are given only where an element's atoms differ by 0.05 e or more.", "A Bader charge is not an oxidation state: in a salt it's usually smaller, and in an alloy it also counts how the atoms share the space.", "Our own script averages the atoms' charges, and gives any maximum of the density on a bond between two like atoms of a non-metal or metalloid to those atoms.", "Electrons between the atoms, as in an electride, count as an atom's unless the density has a maximum there.", "The remaining notes are on the crystal's structure and ground state.", "r²SCAN puts the magnetic metals Cr, Fe and Co too low in energy beside many of their compounds, so one that has been made can seem unstable, most of all where that element is among its competing phases.", "r²SCAN can give a metal moments that are too large, or that the real one lacks, and can choose the wrong order."], "caution": "The crystal's structure or ground state is in some doubt; see the notes after the results.", "values": {"mean_charges_e": {"Co": -0.06, "Ge": 0.08}, "charges_of_unlike_sites_e": {"Co1": -0.14, "Co2": -0.15, "Co3": 0.0, "Co4": -0.09, "Co5": -0.01, "Ge1": 0.14, "Ge2": 0.06, "Ge3": 0.04, "Ge4": 0.08}, "mean_basin_volumes_Å3": {"Co": 11.0, "Ge": 13.9}}, "structure": {"cell": {"a": 9.895, "b": 7.57, "c": 7.645, "beta": 109.32}, "sites": [["Co", "4e", 0.25, 0.25, 0], ["Co", "4g", 0, 0.2456, 0], ["Co", "4i", 0.1155, 0, 0.5016], ["Co", "4i", 0.4291, 0, 0.2245], ["Co", "8j", 0.2064, 0.2501, 0.3247], ["Ge", "4i", 0.1542, 0, 0.1118], ["Ge", "4i", 0.3484, 0, 0.8822], ["Ge", "4i", 0.3552, 0, 0.4997], ["Ge", "8j", 0.053, 0.1977, 0.7184]], "relaxed_in": "r²SCAN", "starting_structure": "a guess, made by putting other elements into another crystal's structure, and relaxing or resizing it with learned potentials"}, "ground_state": {"method": "r²SCAN", "program": "our DFT code", "energy_above_hull_meV_per_atom": 83, "magnetic_order": "ferrimagnetic", "kind_of_order_is_decided_in_this_method": false}, "notes_on_the_results": {"notes": ["The remaining notes are on the crystal's structure and ground state.", "The magnetic order is undecided, since the lowest states are too close to rank with confidence."]}, "run_times": {"this_property": ["Our DFT code, r²SCAN single point with Bader charges (22 atoms, 384 k-points, spin-polarised): 4.4 min on 16 vCPUs (AMD EPYC)."]}}